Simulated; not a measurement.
{"formula": "PrCr2B6", "space_group": "Immm", "property": "pair of antisites", "of": {"defect": "two of B, Cr and Pr on each other's sites", "charge": 0}, "method": {"name": "r²SCAN supercell, relaxed in a fixed cell", "program": "our DFT code", "known_error": "It wasn't checked against measurement; in our tests larger cells changed it by up to 0.52 eV, and may change it by more where the two atoms aren't neighbours or leave their sites."}, "notes": ["An element's sites are numbered in the order in which the structure lists them.", "The remaining notes are on the crystal's structure and ground state.", "Pr is calculated as trivalent, with its 4f electrons held in the core, so their moment and levels are left out. Its PAW file is pslibrary's, regenerated with an added f projector that was set by agreement with VASP.", "r²SCAN puts the magnetic metals Cr, Fe and Co too low in energy beside many of their compounds, so one that has been made can seem unstable, most of all where that element is among its competing phases.", "r²SCAN can give a metal moments that are too large, or that the real one lacks, and can choose the wrong order."], "caution": "Some of these results are doubtful; see the notes after them.", "structure": {"cell": {"a": 3.126, "b": 6.643, "c": 8.335}, "sites": [["Pr", "2a", 0, 0, 0], ["Cr", "4j", 0.5, 0, 0.3453], ["B", "4h", 0, 0.1374, 0.5], ["B", "8l", 0, 0.2337, 0.3022]], "relaxed_in": "r²SCAN", "starting_structure": "a calculated one from the Materials Project"}, "values": {"energy_to_exchange_two_nearby_atoms_eV": null}, "ground_state": {"method": "r²SCAN", "program": "our DFT code", "energy_above_hull_meV_per_atom": 27, "magnetic_order_without_4f_moments": "antiferromagnetic"}, "notes_on_the_results": {"notes": ["Those differ slightly, which adds to the error of any difference between the runs, and can by itself fail a check.", "Its energy isn't settled. A pair that lies 2.64 eV above the cheapest fails a check. It changes the moments of atoms over 5.0 Å away by up to 0.4 μB, so the supercell has left the crystal's magnetic state. In a supercell of 90 atoms that repeats every 9.5 Å, the calculation gave 6.08 eV for the exchange of B1–Cr (3.75 Å). The cell's net moment changed by 2.07 μB. A lone swap's energy in this crystal may be very different, so nothing here counts as a value. A learned potential (PET-OMat) gave DFT its first guess. B2–Cr (2.23 Å), B1–Cr (2.22 Å), B2–Cr (2.15 Å), B1–Pr (2.87 Å), B2–Pr (2.88 Å) and B2–Pr (2.96 Å) don't count, since on relaxing one of the two atoms goes back to its own site. But the exchange of B2–Cr (2.23 Å) then leaves another defect, with an atom of B 1.5 Å from the nearest B site. That takes only about 5.0 eV, on the relaxation's k-points and with no further check, so the crystal may disorder more easily than its swap suggests."]}, "run_times": {"this_property": ["The learned potential PET-OMat, relaxations of a supercell with an antisite pair, 2 runs (90 atoms): 68 s (7 defect positions) and 1.7 min (8 defect positions) on 16 vCPUs.", "Our DFT code, r²SCAN relaxation in a fixed cell, with its SCF unconverged, 4 runs (90 atoms, 3×3×3 k-mesh, spin-polarised): 21 to 33 min each on 16 vCPUs (AMD EPYC), summing to 1.8 h.", "Our DFT code, r²SCAN relaxation in a fixed cell, 4 runs (90 atoms, 3×3×3 k-mesh, spin-polarised): from 67 min (7 steps) to 3.9 h (23 steps) on 32 vCPUs (AMD EPYC), summing to 8.4 h.", "Our DFT code, r²SCAN relaxation in a fixed cell, 4 runs (90 atoms, 3×3×3 k-mesh, spin-polarised): from 46 min (8 steps) to 96 min (16 steps) on 16 vCPUs (AMD EPYC), summing to 4.2 h.", "Our DFT code, r²SCAN single point, 15 runs (spin-polarised): from 16 s (18 atoms, 135 k-points) to 3.5 min (90 atoms, 3×3×3 k-mesh) on 16 vCPUs (AMD EPYC), summing to 38 min.", "Our DFT code, r²SCAN single point, 3 runs (90 atoms, 180 k-points, spin-polarised): 6.7 to 8.0 min each on 32 vCPUs (AMD EPYC), summing to 22 min.", "Our DFT code, r²SCAN relaxation in a fixed cell, 14 runs (90 atoms, 3×3×3 k-mesh, spin-polarised): from 2.1 min (2 steps) to 12 min (24 steps) on 16 vCPUs, summing to 68 min.", "Together these used 407 vCPU-hours.", "Its runs, timed or not, include those on the perfect crystal."]}}